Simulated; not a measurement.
{"case": "Bi in place of Si at the interface of Ti₅Si₃(10-11) on Si(001)", "method": "The results below are calculated by density functional theory, and not measured. Each follows the name of its functional. The learned potential PET-MAD relaxed 272 starting structures. From its lowest, undistorted sites and displacements of the best, r²SCAN in our DFT code (PAW, 500 eV, Gaussian smearing of 0.1 eV) relaxed 35 to 0.02 eV/Å on a shifted 3×3 k-mesh, and gave the listed sites' values on 6×6. The slab has a dipole correction. Its two ends are held, at the distance that PET-MAD's relaxation or else the clean cell gave, unless r²SCAN's stress across it was over 0.3 GPa and so reset that. HSE06, also in our DFT code, ran on the whole cell at r²SCAN's structures. Its value is its difference from r²SCAN on 4×4, added to r²SCAN's. Taking that on 3×3 instead moves the energies and shifts that are given by up to 0.01 eV. For 4 of HSE06's sites our DFT code warned that a state with a gap or unpaired electrons might lie lower, which wasn't pursued. Band edges are the bulk crystal's in the same functional, placed in the cell by the potential at its atoms. For the lower density, only each region's lowest site, and any undistorted rival of a distorted one, were relaxed again by r²SCAN in a wider cell, with spin where they had it and values on 3×3. The meshes leave a change of under about 0.03 eV between the densities unresolved. A site has spin only where a moment is given. Nothing has spin–orbit coupling.", "check_against_measurements": "This method failed its check against measurements: r²SCAN missed 14 segregation and partition energies at silicides and germanides by 0.46 eV (root mean square), against 0.28 eV for guessing zero, though nearly all of those rest on one study each and about half weren't at equilibrium. Its shifts at the lowest site missed 22 measured changes in the effective barrier, mostly at unknown densities of dopant, by 0.26 eV, against 0.29 eV for guessing no change, and had the right sign for only 11 of the 15 that were 0.1 eV or more. No measurement tested the segregation energy from the semiconductor's interior, which site is lowest, the barriers themselves, or any value in HSE06 or at the lower density.", "numerical_checks": "In 24 cases at contacts, r²SCAN single points in VASP came within 0.08 eV of our DFT code's for one segregation energy each and any shift, and a finer k-mesh moved those by up to 0.04 eV. A longer search found no lower site for that energy but for a form of Se in Si that only a dense sheet can take. A slab thinner by a fifth moved four dopants' energies at one contact by up to 0.07 eV from the semiconductor's interior and 0.13 eV from the metal's.", "limits": "This is one ordered interface at 0 K, with one dopant atom in each cell. It has no steps, dislocations, vacancies, clusters or second phases, which can dominate a real sample, and nothing tests whether so much of the dopant would dissolve.", "interface": "Calculated figures here are r²SCAN's, unless another method is named. Ti₅Si₃ (Mn₅Si₃ type, space group P6_3/mcm, with a = 7.45 and c = 5.11 Å before straining) is laid with its (10-11) face on Si(001), and its [1 0 −1 −2] direction along the semiconductor's [1 1 0]. The semiconductor has r²SCAN's own lattice, and the contact is strained to fit it, by −6.4% along that direction and +3.4% across it. That leaves it under a mean compression of 4.1 GPa, which a relaxed film lacks. That stress raises a dopant's energy inside the contact by about 0.13 eV for each 5 Å³ that it adds, and does the opposite for one that shrinks the crystal. This orientation was picked because it fits a small cell, and needn't be the one in which a real film grows. The Si ends in a plane of 4 Si. The next plane has 2 Si and 2 Ti, and the one over it 1 Si. At the interface, 3 Si and 1 Ti lie off the contact's own sites, and are counted with it. The bonds from the semiconductor to the contact, up to 1.2 times the sum of the covalent radii, are 17 Si–Ti of 2.58 to 3.21 Å and 6 Si–Si of 2.39 to 2.49 Å. The slab has 29 Å of the semiconductor under 17 Å of the contact. The contact's far face is held on the strained crystal's sites, and is bare. The clean slab is calculated without spin, though r²SCAN would give the contact moments of up to 0.5 μB an atom. Hydrogen closes every bond of the semiconductor's far face. The learned potential PET-MAD searched over where each crystal ends and how the two lie, with single atoms of Ti and Si added or removed, and r²SCAN relaxed 10 of its lowest structures. The lowest of those was taken. Short anneals with that potential then found no lower arrangement of the same atoms. The search may have missed a lower structure, and kept only abrupt ones, so any mixing or further reaction of the two crystals is left out. The structure wasn't compared with a measured one.", "definitions": "The segregation energy is that of the cell with Bi on the lowest site found at the interface, less that with it on the lowest found in one side's interior, both in place of Si. It is negative where the dopant prefers the interface, which reaches from about 3.8 Å under the boundary to 3.6 Å over it. The boundary is the height at which Si, below, meets Ti₅Si₃. The energies in sites count from that lowest site at the interface. Every cell is neutral and has one dopant, so in an interior too the dopants form a sheet. Its carriers can pass to the other side, 1 to 2 nm away, so that reference isn't a bulk crystal's at a set Fermi level. The shift is the doped cell's barrier for electrons less the clean cell's, from the electrostatic potential at the deep atoms of each side, so that it includes any band bending in the first 1 to 2 nm. The barrier for holes changes by as much the other way. A barrier lies between the Fermi level and a band edge of bulk Si, and is negative where the Fermi level is in that band. Bi was also tried in place of Ti or as an interstitial, with DFT only where the potential put that near the lowest. Sites that replace different atoms are compared at the chemical potentials that the crystals Si and Ti₅Si₃ set.", "warnings": ["Some of these results are doubtful; see the notes after them."], "dopant_density_in_1e14_per_cm2": 1.69, "segregation_energy_eV": {"from the interior of Si": {"r2SCAN": -0.79, "HSE06": -0.88}, "from the interior of Ti₅Si₃": {"r2SCAN": -1.34, "HSE06": -1.39}}, "electron_barrier_shift_eV": {"r2SCAN": 0.05, "HSE06": 0.07}, "lowest_site_at_the_interface": {"relaxed_in": "r2SCAN", "place": "the third atomic layer of Si", "sort": "in place of Si", "height_over_the_boundary_A": -3.0, "neighbours": "4 Si at 2.66 to 2.95 Å and 1 Ti at 3.12 Å", "replaces_atom": 79}, "partition_energy_eV": {"inside Ti₅Si₃ less inside Si": {"r2SCAN": 0.55, "HSE06": 0.51}}, "barriers_eV": {"r2SCAN": {"clean": {"for electrons": 0.11, "for holes": 0.67}, "doped": {"for electrons": 0.16, "for holes": 0.62}}, "HSE06": {"clean": {"for electrons": 0.19, "for holes": 0.96}, "doped": {"for electrons": 0.26, "for holes": 0.89}}}, "at_a_lower_density_in_r2SCAN": {"dopant_density_in_1e14_per_cm2": 0.56, "segregation_energy_eV": {"from the interior of Si": -0.69, "from the interior of Ti₅Si₃": -1.24}, "electron_barrier_shift_eV": 0.03, "neighbours_at_the_interface": "4 Si at 2.66 to 2.95 Å and 1 Ti at 3.11 Å"}, "over_all_sorts_of_site_in_r2SCAN": {"lowest_sort": {"at the interface": "in place of Si", "inside Si": "in place of Si", "inside Ti₅Si₃": "in place of Ti"}, "segregation_energy_eV": {"from the interior of Si": -0.79, "from the interior of Ti₅Si₃": -1.03}, "electron_barrier_shift_eV": 0.05}, "sites": [{"relaxed_in": "r2SCAN", "place": "the interior of Si", "sort": "in place of Si", "height_over_the_boundary_A": -15.4, "neighbours": "4 Si at 2.64 Å", "replaces_atom": 43, "counts_as_the_interface": false, "energy_eV": {"r2SCAN": 0.79, "HSE06": 0.88}, "raises_the_upper_ends_levels_against_the_lowers_by_eV": {"r2SCAN": 0.15}}, {"relaxed_in": "r2SCAN", "place": "the seventh atomic layer of Si", "sort": "in place of Si", "height_over_the_boundary_A": -8.6, "neighbours": "4 Si at 2.64 to 2.65 Å", "replaces_atom": 48, "counts_as_the_interface": false, "energy_eV": {"r2SCAN": 0.73}, "raises_the_upper_ends_levels_against_the_lowers_by_eV": {"r2SCAN": 0.11}}, {"relaxed_in": "r2SCAN", "place": "the third atomic layer of Si", "sort": "in place of Si", "height_over_the_boundary_A": -3.0, "neighbours": "4 Si at 2.66 to 2.95 Å and 1 Ti at 3.12 Å", "replaces_atom": 79, "counts_as_the_interface": true, "energy_eV": {"r2SCAN": 0.0, "HSE06": 0.0}, "electron_barrier_shift_eV": {"r2SCAN": 0.05, "HSE06": 0.07}}, {"relaxed_in": "r2SCAN", "place": "the second atomic layer of Si", "sort": "in place of Si", "height_over_the_boundary_A": -1.8, "neighbours": "4 Si at 2.62 to 2.85 Å", "replaces_atom": 80, "counts_as_the_interface": true, "energy_eV": {"r2SCAN": 0.23}, "electron_barrier_shift_eV": {"r2SCAN": -0.03}}, {"relaxed_in": "r2SCAN", "place": "the first atomic layer of Si", "sort": "in place of Si", "height_over_the_boundary_A": -0.3, "neighbours": "4 Si at 2.72 to 3.17 Å and 4 Ti at 3.01 to 3.24 Å", "replaces_atom": 91, "largest_move_of_another_atom_A": 0.7, "counts_as_the_interface": true, "energy_eV": {"r2SCAN": 0.13, "HSE06": 0.12}, "electron_barrier_shift_eV": {"r2SCAN": -0.03, "HSE06": -0.04}}, {"relaxed_in": "r2SCAN", "place": "the second atomic layer of Ti₅Si₃", "sort": "in place of Si", "height_over_the_boundary_A": 1.0, "neighbours": "5 Ti at 2.67 to 3.45 Å and 4 Si at 2.77 to 3.01 Å", "replaces_atom": 92, "moved_off_that_site_A": 0.4, "counts_as_the_interface": true, "energy_eV": {"r2SCAN": 0.39}, "electron_barrier_shift_eV": {"r2SCAN": 0.04}}, {"relaxed_in": "r2SCAN", "place": "the interior of Ti₅Si₃", "sort": "in place of Si", "height_over_the_boundary_A": 7.3, "neighbours": "9 Ti at 2.63 to 2.93 Å", "replaces_atom": 134, "counts_as_the_interface": false, "energy_eV": {"r2SCAN": 1.39}}, {"relaxed_in": "r2SCAN", "place": "the interior of Ti₅Si₃", "sort": "in place of Ti", "height_over_the_boundary_A": 8.0, "neighbours": "5 Si at 2.75 to 3.14 Å and 9 Ti at 2.94 to 3.48 Å", "replaces_atom": 128, "counts_as_the_interface": false, "energy_eV": {"r2SCAN": 1.03}}, {"relaxed_in": "r2SCAN", "place": "the interior of Ti₅Si₃", "sort": "in place of Si", "height_over_the_boundary_A": 9.3, "neighbours": "9 Ti at 2.64 to 2.94 Å", "replaces_atom": 130, "counts_as_the_interface": false, "energy_eV": {"r2SCAN": 1.34, "HSE06": 1.39}}, {"relaxed_in": "r2SCAN", "place": "the interior of Ti₅Si₃", "sort": "in place of Ti", "height_over_the_boundary_A": 9.9, "neighbours": "5 Si at 2.72 to 3.21 Å and 9 Ti at 2.92 to 3.51 Å", "replaces_atom": 145, "counts_as_the_interface": false, "energy_eV": {"r2SCAN": 1.06}}], "change_in_an_electrons_potential_energy": {"about": "In r²SCAN, with the dopant on that lowest site: the median over the other atoms in slices of 4 Å, against the deep atoms of Si.", "height_over_the_boundary_A": [-29, -26, -22, -18, -14, -10, -6, -2, 2, 6, 10, 14, 17], "eV": [0.0, 0.0, 0.0, 0.0, 0.0, 0.0, -0.03, -0.07, -0.03, -0.04, -0.04, -0.05, -0.05]}, "structures": {"about": "Cartesian positions in Å, both relaxed in r²SCAN. The doped one has the lowest site at the interface, and began from PET-MAD's relaxed structure. Atoms count from 1.", "cell": [[-7.6993, 0.0, 0.0], [-3.8496, -7.6993, 0.0], [0.0, 0.0, 60.6858]], "boundary_z": 36.78, "held_atoms": [1, 2, 9, 10, 17, 18, 25, 26, 33, 34, 35, 36, 37, 38, 39, 40, 152, 154, 155, 156, 158, 159, 161, 163, 165, 166], "clean": ["Si -7.370 -7.690 7.873", "Si -7.718 -5.765 9.159", "Si -1.939 -1.915 10.518", "Si -5.753 -7.689 11.878", "Si -7.678 -3.839 13.238", "Si -7.681 -1.914 14.599", "Si -5.756 -5.763 15.960", "Si -5.756 -3.838 17.322", "Si -11.220 -7.690 7.873", "Si -3.869 -5.765 9.159", "Si -5.789 -1.915 10.518", "Si -9.603 -7.689 11.878", "Si -3.828 -3.839 13.238", "Si -3.831 -1.914 14.599", "Si -9.606 -5.763 15.961", "Si -9.606 -3.838 17.322", "Si -3.521 -3.840 7.874", "Si -3.868 -1.915 9.159", "Si -9.639 -5.764 10.518", "Si -9.603 -3.839 11.878", "Si -7.678 -7.688 13.239", "Si -7.681 -5.763 14.599", "Si -1.906 -1.913 15.960", "Si -5.756 -7.688 17.321", "Si -7.371 -3.841 7.873", "Si -7.718 -1.916 9.159", "Si -5.789 -5.764 10.518", "Si -5.753 -3.839 11.878", "Si -11.527 -7.688 13.239", "Si -3.831 -5.763 14.599", "Si -5.756 -1.914 15.960", "Si -9.606 -7.688 17.321", "H -5.897 -7.689 7.670", "H -7.937 -7.690 6.500", "H -9.746 -7.690 7.671", "H -4.087 -7.690 6.500", "H -4.086 -3.840 6.500", "H -2.047 -3.840 7.672", "H -7.940 -3.840 6.501", "H -5.898 -3.841 7.667", "Si -11.531 -7.687 18.682", "Si -3.832 -5.763 20.044", "Si -5.756 -1.911 21.406", "Si -9.607 -7.686 22.770", "Si -3.833 -3.837 24.127", "Si -3.832 -1.915 25.490", "Si -9.604 -5.758 26.847", "Si -9.605 -3.844 28.222", "Si -3.832 0.004 29.569", "Si -7.681 -7.687 18.682", "Si -7.682 -5.763 20.044", "Si -1.907 -1.912 21.405", "Si -5.757 -7.686 22.766", "Si -7.681 -3.836 24.124", "Si -7.684 -1.913 25.487", "Si -5.759 -5.756 26.855", "Si -5.761 -3.826 28.216", "Si -11.532 -7.679 29.554", "Si -7.681 -3.837 18.683", "Si -7.681 -1.912 20.044", "Si -5.757 -5.762 21.404", "Si -5.757 -3.837 22.764", "Si -11.534 -7.685 24.130", "Si -3.834 -5.759 25.492", "Si -5.760 -1.909 26.847", "Si -9.603 -7.681 28.204", "Si -3.837 -3.831 29.579", "Si -3.831 -3.837 18.683", "Si -3.832 -1.912 20.044", "Si -9.606 -5.763 21.406", "Si -9.607 -3.837 22.765", "Si -7.680 -7.686 24.131", "Si -7.680 -5.757 25.487", "Si -1.907 -1.920 26.852", "Si -5.761 -7.692 28.203", "Si -7.680 -3.838 29.588", "Si -7.665 -5.782 30.936", "Si -1.887 -1.881 32.311", "Si -5.769 -7.688 33.749", "Si -7.726 -3.942 35.062", "Si -5.734 -5.123 37.230", "Si -3.861 -5.765 30.925", "Si -5.767 -1.954 32.287", "Si -9.619 -7.684 33.563", "Si -3.773 -3.798 34.903", "Si -3.862 -1.908 36.315", "Si -3.823 -1.909 30.950", "Si -9.620 -5.745 32.238", "Si -9.561 -3.831 33.591", "Si -7.807 -7.612 35.041", "Si -7.991 -5.769 36.622", "Si -1.600 -2.732 38.166", "Si -7.683 -1.887 30.923", "Si -5.757 -5.772 32.342", "Si -5.783 -3.856 33.695", "Si -11.439 -7.677 35.043", "Si -3.586 -5.655 36.329", "Si -5.710 -2.749 37.580", "Ti -5.923 -0.002 37.319", "Ti -9.838 -5.204 38.620", "Si -4.280 -6.632 38.507", "Ti -6.950 -1.699 39.650", "Ti -6.977 -6.441 39.065", "Ti -3.228 -0.216 41.401", "Ti -7.066 -3.207 42.007", "Ti -2.264 -3.077 40.800", "Ti -5.111 -4.234 39.651", "Ti -6.117 -0.516 42.637", "Ti -3.976 -6.638 40.978", "Ti -8.840 -5.607 41.675", "Ti -3.879 -1.599 38.871", "Si -0.881 -1.214 42.049", "Si -7.761 -4.123 39.729", "Si -4.737 -2.297 41.264", "Si -1.609 -0.748 39.568", "Si -6.208 -5.552 41.608", "Si -9.262 -7.418 39.976", "Ti -3.197 -1.780 43.369", "Ti -4.127 -4.504 42.767", "Si -9.357 -3.813 43.352", "Ti -1.945 -0.217 36.853", "Si -7.708 -2.027 36.468", "Ti -7.048 -4.778 44.050", "Ti -3.245 -3.266 45.381", "Ti -7.099 -6.269 46.092", "Ti -10.037 -6.040 44.738", "Ti -5.265 -7.104 43.707", "Ti -7.967 -1.995 44.687", "Ti -5.052 -0.915 45.738", "Si -8.615 -4.232 46.104", "Si -7.943 -7.121 43.739", "Si -4.775 -5.297 45.359", "Si -2.352 -0.915 45.738", "Si -5.540 -2.733 44.109", "Ti -6.177 -3.502 46.712", "Ti -3.204 -0.066 48.112", "Ti -3.201 -4.760 47.406", "Ti -3.249 -6.252 49.436", "Ti -3.257 -1.567 50.138", "Ti -6.177 -1.327 48.790", "Ti -1.412 -2.411 47.751", "Ti -6.168 -6.483 50.765", "Ti -7.968 -5.000 48.722", "Ti -5.061 -3.911 49.795", "Ti -4.130 -7.517 46.783", "Si -8.611 -7.218 50.159", "Si -4.097 -2.416 47.760", "Si -0.926 -0.597 49.405", "Si -9.385 -6.795 47.373", "Si -2.343 -3.908 49.772", "Si -5.530 -5.725 48.144", "Ti -3.197 -3.067 52.125", "Ti -7.042 -0.075 51.419", "Ti -7.083 -1.555 53.446", "Ti -3.233 -4.564 54.147", "Ti -6.163 -4.317 52.818", "Ti -9.083 -5.424 51.832", "Ti -4.117 -0.304 52.753", "Ti -5.032 -6.909 53.796", "Ti -7.941 -2.830 50.830", "Si -4.757 -2.530 54.186", "Si -4.082 -5.433 51.849", "Si -8.607 -3.589 53.407", "Si -5.518 -2.109 51.457", "Si -10.039 -6.909 53.796", "Si -1.673 -1.033 52.164"], "doped": ["Si -7.370 -7.690 7.643", "Si -7.718 -5.765 8.929", "Si -1.937 -1.910 10.288", "Si -5.743 -7.684 11.647", "Si -7.666 -3.830 13.009", "Si -7.663 -1.903 14.369", "Si -5.737 -5.750 15.730", "Si -5.731 -3.823 17.090", "Si -11.220 -7.690 7.643", "Si -3.869 -5.765 8.929", "Si -5.787 -1.910 10.288", "Si -9.593 -7.683 11.647", "Si -3.817 -3.830 13.009", "Si -3.814 -1.903 14.369", "Si -9.586 -5.750 15.730", "Si -9.580 -3.823 17.090", "Si -3.521 -3.840 7.644", "Si -3.868 -1.915 8.929", "Si -9.637 -5.760 10.288", "Si -9.593 -3.834 11.648", "Si -7.666 -7.679 13.008", "Si -7.663 -5.754 14.369", "Si -1.887 -1.899 15.730", "Si -5.731 -7.673 17.092", "Si -7.371 -3.841 7.643", "Si -7.718 -1.916 8.929", "Si -5.787 -5.760 10.289", "Si -5.743 -3.834 11.648", "Si -11.516 -7.679 13.008", "Si -3.814 -5.754 14.369", "Si -5.737 -1.899 15.730", "Si -9.581 -7.673 17.092", "H -5.897 -7.689 7.440", "H -7.937 -7.690 6.270", "H -9.746 -7.690 7.441", "H -4.087 -7.690 6.270", "H -4.086 -3.840 6.270", "H -2.047 -3.840 7.442", "H -7.940 -3.840 6.271", "H -5.898 -3.841 7.437", "Si -11.504 -7.669 18.454", "Si -3.799 -5.741 19.813", "Si -5.721 -1.891 21.174", "Si -9.565 -7.663 22.529", "Si -3.792 -3.810 23.904", "Si -3.786 -1.876 25.256", "Si -9.554 -5.730 26.623", "Si -9.544 -3.794 27.970", "Si -3.783 0.042 29.376", "Si -7.654 -7.669 18.454", "Si -7.649 -5.741 19.813", "Si -1.872 -1.890 21.176", "Si -5.715 -7.661 22.532", "Si -7.639 -3.807 23.902", "Si -7.633 -1.875 25.256", "Si -5.709 -5.743 26.615", "Si -5.694 -3.806 27.950", "Si -11.487 -7.641 29.355", "Si -7.654 -3.819 18.451", "Si -7.649 -1.895 19.814", "Si -5.722 -5.737 21.174", "Si -5.717 -3.813 22.539", "Si -11.486 -7.658 23.890", "Si -3.782 -5.740 25.259", "Si -5.708 -1.867 26.619", "Si -9.555 -7.646 28.000", "Si -3.777 -3.794 29.315", "Si -3.804 -3.819 18.451", "Si -3.798 -1.894 19.813", "Si -9.571 -5.736 21.175", "Si -9.568 -3.812 22.541", "Si -7.639 -7.657 23.890", "Si -7.635 -5.737 25.256", "Si -1.858 -1.872 26.615", "Si -5.715 -7.659 27.994", "Si -7.604 -3.795 29.313", "Si -7.617 -5.699 30.696", "Si -1.813 -2.010 31.994", "Bi -5.864 -7.670 33.696", "Si -7.749 -3.893 34.966", "Si -5.832 -5.095 37.179", "Si -3.777 -5.696 30.695", "Si -5.706 -1.914 32.121", "Si -9.529 -7.611 33.327", "Si -3.783 -3.747 34.806", "Si -3.970 -1.910 36.305", "Si -3.788 -1.906 30.723", "Si -9.548 -5.681 32.037", "Si -9.562 -3.818 33.457", "Si -8.327 -7.581 35.319", "Si -8.153 -5.642 36.662", "Si -1.599 -2.715 38.171", "Si -7.585 -1.883 30.688", "Si -5.694 -5.572 32.049", "Si -5.782 -3.788 33.571", "Si -11.136 -7.603 35.032", "Si -3.635 -5.572 36.307", "Si -5.829 -2.729 37.595", "Ti -6.100 0.010 37.370", "Ti -9.938 -5.164 38.670", "Si -4.402 -6.575 38.456", "Ti -6.990 -1.728 39.756", "Ti -7.050 -6.449 39.033", "Ti -3.267 -0.227 41.396", "Ti -7.099 -3.224 42.024", "Ti -2.297 -3.081 40.808", "Ti -5.182 -4.224 39.631", "Ti -6.149 -0.523 42.636", "Ti -4.023 -6.663 40.930", "Ti -8.870 -5.623 41.696", "Ti -3.924 -1.621 38.862", "Si -0.908 -1.219 42.044", "Si -7.808 -4.139 39.748", "Si -4.766 -2.316 41.273", "Si -1.648 -0.745 39.538", "Si -6.240 -5.564 41.597", "Si -9.305 -7.425 39.991", "Ti -3.217 -1.790 43.367", "Ti -4.149 -4.520 42.756", "Si -9.384 -3.825 43.359", "Ti -2.062 -0.235 36.807", "Si -7.782 -1.971 36.381", "Ti -7.067 -4.790 44.052", "Ti -3.263 -3.272 45.384", "Ti -7.114 -6.275 46.093", "Ti -10.051 -6.046 44.747", "Ti -5.286 -7.110 43.701", "Ti -7.987 -2.002 44.687", "Ti -5.068 -0.925 45.742", "Si -8.629 -4.236 46.105", "Si -7.967 -7.136 43.742", "Si -4.790 -5.305 45.356", "Si -2.368 -0.920 45.735", "Si -5.558 -2.743 44.109", "Ti -6.190 -3.508 46.712", "Ti -3.214 -0.071 48.113", "Ti -3.213 -4.766 47.405", "Ti -3.256 -6.255 49.436", "Ti -3.262 -1.570 50.138", "Ti -6.186 -1.330 48.794", "Ti -1.421 -2.414 47.750", "Ti -6.173 -6.485 50.767", "Ti -7.978 -5.005 48.721", "Ti -5.068 -3.915 49.796", "Ti -4.143 -7.523 46.782", "Si -8.616 -7.221 50.161", "Si -4.108 -2.422 47.762", "Si -0.933 -0.599 49.405", "Si -9.397 -6.802 47.375", "Si -2.349 -3.911 49.772", "Si -5.540 -5.731 48.146", "Ti -3.197 -3.067 52.125", "Ti -7.046 -0.077 51.419", "Ti -7.083 -1.555 53.446", "Ti -3.233 -4.564 54.147", "Ti -6.163 -4.317 52.818", "Ti -9.085 -5.424 51.832", "Ti -4.117 -0.304 52.753", "Ti -5.032 -6.909 53.796", "Ti -7.945 -2.833 50.828", "Si -4.757 -2.530 54.186", "Si -4.084 -5.434 51.849", "Si -8.607 -3.589 53.407", "Si -5.520 -2.110 51.457", "Si -10.039 -6.909 53.796", "Si -1.673 -1.033 52.164"]}, "notes_on_the_results": {"warnings": ["In r²SCAN the fit leaves Ti₅Si₃ under a mean pressure of 4.1 GPa, which can move a misfitting dopant's energy there by tenths of an eV from a relaxed film's.", "The cell is so narrow that on a main site, in r²SCAN, Bi presses one of its neighbours to 2.82 Å from one of its copy's, against 3.63 Å in the clean cell. So the results may be far from a lone dopant's.", "Inside Ti₅Si₃, r²SCAN puts Bi 0.31 eV lower in place of Ti, so the main value from there isn't counted from its lowest site."]}, "run_times": ["r²SCAN relaxation in our DFT code, 41 runs (166 atoms): 229 to 609 s each on 16 vCPUs (AMD EPYC, Intel Xeon).", "search of the dopant's sites with the learned potential PET-MAD (166 atoms): 814 s on 16 vCPUs (AMD EPYC).", "r²SCAN single point in our DFT code, 26 runs (2 to 166 atoms): 3 to 856 s each on 16 vCPUs (AMD EPYC).", "HSE06 single point in our DFT code, 5 runs (166 atoms): 496 to 783 s each on 60 vCPUs (AMD EPYC, Intel Xeon).", "HSE06 single point in our DFT code, 5 runs (166 atoms): 439 to 504 s each on 32 vCPUs (AMD EPYC).", "r²SCAN relaxation in our DFT code, 2 runs (498 atoms): 756 to 1,161 s each on 32 vCPUs (AMD EPYC).", "r²SCAN single point in our DFT code, 4 runs (498 atoms): 583 to 1,074 s each on 60 vCPUs (AMD EPYC, Intel Xeon).", "run in our DFT code that needed a larger machine, 3 runs (498 atoms): 1,333 to 1,720 s each on 60 vCPUs (Intel Xeon).", "run in our DFT code that needed a larger machine, 2 runs (498 atoms): 1,027 to 1,661 s each on 32 vCPUs (AMD EPYC).", "r²SCAN relaxation in our DFT code, 2 runs (498 atoms): 747 to 1,435 s each on 60 vCPUs (Intel Xeon).", "r²SCAN band edges of a bulk crystal in our DFT code, 2 runs (2 atoms): 5 s each on 16 vCPUs (AMD EPYC).", "HSE06 band edges of a bulk crystal in our DFT code (2 atoms): 7 s on 16 vCPUs (AMD EPYC)."]}